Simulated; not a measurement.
{"formula": "MoMn3Ga2C2", "space_group": "P3m1", "property": "orbital make-up of the electronic states", "method": {"name": "r²SCAN, with Löwdin's projections of the states", "program": "our DFT code", "known_error": "In our tests on 61 crystals, our DFT code and VASP agreed within 0.05 eV on a centre and 1 point on a share nine times in ten, but another choice of orbitals often changes a share by 10 to 60% of itself, and typically moves a centre by 0.1 eV, or by 0.3 for an early metal's d and 0.7 for a metal's p."}, "notes": ["Our DFT code projects the states on free atoms' orbitals, made orthogonal by Löwdin's method, and our own script averages over energy, so counts and shares are approximate.", "A shell's centre is the mean energy of the middle 80% of its filled states, over all its element's atoms, and its marks are the means around their 10% and 90% points. Its count includes its share of the bonds, so a formally empty shell has one too.", "Energies are from the Fermi level, and states are counted down to −12 eV, or −17 for Mo 4d, Ga 4s, Ga 4p and C 2p. A shell may have gaps between its marks, so its centre is a mean and needn't be a level. Weight in a distant band can pull a mark far out, and the centre too.", "Densities of states are of both spins, and are converged to about 5%, except beside narrow peaks and in dips. Those at the Fermi level are averaged over about 0.1 eV, so beside a steep edge they take in its tail.", "The rest of the states lies in shells that aren't named, such as most elements' outer s, or in no orbital, as between the atoms. Most metals' empty p shells aren't projected on, so their neighbours' counts and shares take in part of that weight.", "The remaining notes are on the crystal's structure and ground state.", "r²SCAN can give a metal moments that are too large, or that the real one lacks, and can choose the wrong order."], "caution": "The crystal's structure or ground state is in some doubt; see the notes after the results.", "structure": {"cell": {"a": 2.94, "c": 12.626}, "sites": [["Mo", "1a", 0, 0, 0], ["Mn", "1a", 0, 0, 0.3324], ["Mn", "1b", "1/3", "2/3", 0.4968], ["Mn", "1b", "1/3", "2/3", 0.8196], ["Ga", "1a", 0, 0, 0.6587], ["Ga", "1b", "1/3", "2/3", 0.1704], ["C", "1c", "2/3", "1/3", 0.4151], ["C", "1c", "2/3", "1/3", 0.9006]], "relaxed_in": "r²SCAN", "starting_structure": "a calculated one from the Open Quantum Materials Database"}, "values": {"filled_shells": {"Mo 4d": {"electrons_per_atom": 5.2, "centre_eV": -3.68, "lower_mark_eV": -8.3, "upper_mark_eV": -0.9}, "Mn 3d": {"electrons_per_atom": 5.6, "centre_eV": -3.05, "lower_mark_eV": -5.8, "upper_mark_eV": -1.1}, "Ga 4s": {"electrons_per_atom": 1.2, "centre_eV": -6.98, "lower_mark_eV": -10.0, "upper_mark_eV": -3.4}, "Ga 4p": {"electrons_per_atom": 2.3, "centre_eV": -3.96, "lower_mark_eV": -8.6, "upper_mark_eV": -1.3}, "C 2p": {"electrons_per_atom": 3.3, "centre_eV": -5.54, "lower_mark_eV": -7.2, "upper_mark_eV": -3.2}}, "states_at_the_fermi_level_per_eV_per_atom": 0.46, "mean_states_per_eV_per_atom_in_ranges_from_the_fermi_level": {"−1.5 to 0 eV": 0.4, "−0.3 to 0 eV": 0.32, "0 to 0.3 eV": 0.58, "0 to 1.5 eV": 0.61}, "shares_at_the_fermi_level_percent": {"Mn 3d": 66, "Mo 4d": 19, "Ga 4p": 7, "C 2p": 3, "Ga 4s": 1, "the rest": 4}, "states_at_the_fermi_level_per_eV_per_atom_of_its_element": {"Mo 4d": 0.71, "Mn 3d": 0.8, "Ga 4s": 0.013, "Ga 4p": 0.13, "C 2p": 0.057}}, "ground_state": {"method": "r²SCAN", "program": "our DFT code", "energy_above_hull_meV_per_atom": 34, "magnetic_order": "antiferromagnetic", "kind_of_order_is_decided_in_this_method": false}, "notes_on_the_results": {"notes": ["Within 1.5 eV of the Fermi level the density of states, per eV and atom and averaged over about 0.1 eV, is highest (0.95) at the upper end of that range. Within 1.5 eV of the Fermi level it is lowest (0.20) at −0.35 eV.", "The remaining notes are on the crystal's structure and ground state.", "The magnetic order is undecided, since the lowest states are too close to rank with confidence."]}, "run_times": {"this_property": ["Our DFT code, r²SCAN single point with density of states (16 atoms, 588 k-points, 2,028-point k-mesh for the density of states, spin-polarised): 78 s on 16 vCPUs (AMD EPYC)."]}}